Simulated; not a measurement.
{"formula": "SrPdP2", "space_group": "Cmcm", "property": "electric field gradients and quadrupole couplings", "method": {"name": "r²SCAN", "program": "dft", "known_error": "In our tests on 74 crystals, 83 quadrupole couplings of various elements lay typically 10% from the measured ones, and within 25% four times in five, though small ones can be far off."}, "notes": ["The gradients are for atoms at rest. Vzz is the tensor's principal value of largest size. A coupling is the size of eQVzz/h, for the isotope's tabulated quadrupole moment Q (Stone, IAEA, INDC(NDS)-0833, 2021). A site's number counts its element's sites in the structure's order."], "caution": "Some of these results are doubtful; see the notes after them.", "values": {"sites": {"Sr": {"Vzz_1e21_V_per_m2": -1.12, "asymmetry": 0.52, "Vzz_axis": "along a", "isotope": "87Sr", "quadrupole_coupling_size_MHz": 8.25, "highest_NQR_line_MHz": 1.34}, "Pd": {"Vzz_1e21_V_per_m2": null}, "P1": {"Vzz_1e21_V_per_m2": 10.2, "asymmetry": 0.5}, "P2": {"Vzz_1e21_V_per_m2": -6.16, "asymmetry": 0.29}}}, "structure": {"cell": {"a": 4.434, "b": 16.308, "c": 4.351}, "sites": [["Sr", "4c", 0, 0.105, 0.25], ["Pd", "4c", 0, 0.3161, 0.25], ["P", "4c", 0, 0.4674, 0.25], ["P", "4c", 0, 0.7501, 0.25]], "relaxed_in": "r²SCAN", "starting_structure": "a calculated one from the Alexandria database"}, "ground_state": {"method": "r²SCAN", "program": "dft", "energy_above_hull_meV_per_atom": 69, "magnetic_order": "none"}, "notes_on_the_results": {"notes": ["In 10²¹ V/m², Vzz comes out as −2.6 (asymmetry 0.47) at Pd. That isn't given as a value, since it's what is left of large parts that cancel, on which our codes have disagreed.", "At P1 and P2, a coarser mesh of k-points may change the gradient by up to a quarter, or by 0.04 × 10²¹ V/m² where it is small."]}, "run_times": {"this_property": ["r²SCAN single point with electric field gradients, 2 runs (8 atoms): 9 s (1,188 k-points) and 14 s (2,688 k-points) on 16 vCPUs (AMD EPYC)."]}}